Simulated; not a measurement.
{"formula": "Mg2NbVO6", "space_group": "R3", "property": "electronic permittivity and Born charges", "method": {"name": "HSE06 perturbation theory, with the ions held, on the structure from r²SCAN+U (U = 1 eV on V), in its magnetic order and averaged over that order's domains", "program": "dft", "known_error": "In our tests of HSE06 on 15 magnetic insulators, beside four in which it gave no value or didn't finish, the electronic permittivity was typically 6% from the measured one, and no crystal's mean error was much over 10%, except in two compounds of Eu, whose values were 20 and 51% too high."}, "notes": ["The indices and the reflectance, at normal incidence, hold well below the gap and above the vibrations, and the polarisability is by Clausius and Mossotti's relation. A single permittivity is a mean over directions, and the single index and the reflectance follow from the mean electronic permittivity. The principal indices are listed lowest first, and the birefringence is their spread.", "Tensors have x along a and y in the plane of a and b, and a Born tensor is that of the atom at its site's listed position, with a row for each direction of the field. An element's sites are numbered in the structure's order.", "The structure's stability wasn't tested in HSE06.", "The remaining notes are on the crystal's structure and ground state.", "In our tests on oxides, the gap in r²SCAN with a U missed measured ones by 0.5 eV on average, and was about as often too wide as too narrow.", "r²SCAN+U can choose the wrong magnetic order, or give one to a crystal that really has none."], "caution": "Some of these results are doubtful; see the notes after them.", "structure": {"cell": {"a": 5.138, "c": 13.877}, "sites": [["Mg", "3a", 0, 0, 0], ["Mg", "3a", 0, 0, 0.4945], ["Nb", "3a", 0, 0, 0.2069], ["V", "3a", 0, 0, 0.7071], ["O", "9b", 0.0396, 0.3485, 0.2728], ["O", "9b", 0.042, 0.6856, 0.7743]], "relaxed_in": "r²SCAN+U (U = 1 eV on V)", "starting_structure": "a calculated one from the Alexandria database"}, "values": {"electronic_permittivity": 4.4, "refractive_index": 2.1, "principal_refractive_indices": [2.084, 2.106, 2.106], "birefringence": 0.021, "reflectance_below_the_gap": 0.126, "electronic_polarisability_Å3_per_formula_unit": 13.4, "electronic_permittivity_tensor": [[4.43, 0, 0], [0, 4.43, 0], [0, 0, 4.34]], "born_charges_e": [{"site": "Mg1", "mean": 2.19, "tensor": [[2.14, 0.38, 0], [-0.38, 2.14, 0], [0, 0, 2.29]]}, {"site": "Mg2", "mean": 2.06, "tensor": [[2.24, -0.19, 0], [0.19, 2.24, 0], [0, 0, 1.71]]}, {"site": "Nb", "mean": 6.7, "tensor": [[6.81, 0.93, 0], [-0.93, 6.81, 0], [0, 0, 6.48]]}, {"site": "V", "mean": 4.08, "tensor": [[4.07, -0.78, 0], [0.78, 4.07, 0], [0, 0, 4.12]]}, {"site": "O1", "mean": -2.49, "tensor": [[-1.79, 0.4, 0.32], [0.48, -3.29, -1.08], [0.46, -1.35, -2.38]]}, {"site": "O2", "mean": -2.53, "tensor": [[-3.02, 0.47, -1.2], [0.62, -2.07, 0.68], [-0.95, 0.51, -2.49]]}]}, "ground_state": {"method": "r²SCAN+U", "program": "dft", "energy_above_hull_meV_per_atom": 39, "magnetic_order": "antiferromagnetic"}, "notes_on_the_results": {"notes": ["Where the gap without exact exchange is narrow or closed, as it is here, HSE06's electronic permittivity can be far off."]}, "run_times": {"this_property": ["HSE06 single point (20 atoms, 24 k-points, spin-polarised): 4.7 min on 16 vCPUs (Intel Xeon).", "HSE06 DFPT permittivity and Born charges with their ground state (20 atoms, 24 k-points, further k-points of its own for the field's response, spin-polarised): 6.7 min on 32 vCPUs (Intel Xeon).", "Together these used 4.8 vCPU-hours."]}}